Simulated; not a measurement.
{"formula": "BaAgN", "space_group": "C2/m", "property": "orbital make-up of the electronic states", "method": {"name": "r²SCAN+rVV10, with Löwdin's projections of the states", "program": "our DFT code", "known_error": "In our tests on 61 crystals, our DFT code and VASP agreed within 0.05 eV on a centre and 1 point on a share nine times in ten, but another choice of orbitals often changes a share by 10 to 60% of itself, and typically moves a centre by 0.1 eV, or by 0.3 for an early metal's d and 0.7 for a metal's p."}, "notes": ["Our DFT code projects the states on free atoms' orbitals, made orthogonal by Löwdin's method, and our own script averages over energy, so counts and shares are approximate.", "A shell's centre is the mean energy of the middle 80% of its filled states, over all its element's atoms, and its marks are the means around their 10% and 90% points. Its count includes its share of the bonds, so a formally empty shell has one too.", "What a shell has below the lowest energy that is counted, as in the 2s bands of N, O and F, is left out, so its count can be short.", "Energies are from the Fermi level, and states are counted down to −12 eV, or −17 for Ba 5p. A shell may have gaps between its marks, so its centre is a mean and needn't be a level. Weight in a distant band can pull a mark far out, and the centre too.", "Densities of states are of both spins, and are converged to about 5%, except beside narrow peaks and in dips. Those at the Fermi level are averaged over about 0.1 eV, so beside a steep edge they take in its tail.", "The rest of the states lies in shells that aren't named, such as most elements' outer s, or in no orbital, as between the atoms. Most metals' empty p shells aren't projected on, so their neighbours' counts and shares take in part of that weight.", "The empty d shell of Ba is projected on for the shares, and not for the counts.", "The d shell of Ba is wide enough to take in part of the neighbours' states, so its weight at the Fermi level can be too high.", "These states are calculated without spin–orbit coupling, which would split Ba 5p."], "structure": {"cell": {"a": 8.112, "b": 4.486, "c": 7.967, "beta": 105.46}, "sites": [["Ag", "4i", 0.1612, 0, -0.0097], ["Ba", "4i", 0.4128, 0, 0.6932], ["N", "4i", 0.0781, 0, 0.5387]], "relaxed_in": "r²SCAN+rVV10", "starting_structure": "a calculated one from the Alexandria database"}, "values": {"filled_shells": {"Ag 4d": {"electrons_per_atom": 9.9, "centre_eV": -5.08, "lower_mark_eV": -6.0, "upper_mark_eV": -4.1}, "Ba 5p": {"electrons_per_atom": 6.0, "centre_eV": -13.93, "lower_mark_eV": -14.4, "upper_mark_eV": -12.8}, "N 2p": {"electrons_per_atom": 3.7, "centre_eV": -5.48, "lower_mark_eV": -7.8, "upper_mark_eV": -0.5}}, "states_at_the_fermi_level_per_eV_per_atom": 0.47, "mean_states_per_eV_per_atom_in_ranges_from_the_fermi_level": {"−1.5 to 0 eV": 0.38, "−0.3 to 0 eV": 0.44, "0 to 0.3 eV": 0.66, "0 to 1.5 eV": 0.51}, "shares_at_the_fermi_level_percent": {"N 2p": 48, "Ba 5d": 29, "Ag 4d": 1, "the rest": 22}, "states_at_the_fermi_level_per_eV_per_atom_of_its_element": {"Ag 4d": 0.02, "Ba 5d": 0.41, "N 2p": 0.67}}, "ground_state": {"method": "r²SCAN+rVV10", "program": "our DFT code", "energy_above_hull_meV_per_atom": 69, "magnetic_order": "none"}, "notes_on_the_results": {"notes": ["Within 1.5 eV of the Fermi level the density of states, per eV and atom and averaged over about 0.1 eV, is highest (0.83) at +0.30 eV. It stays above half of that from −0.33 to +0.58 eV. Within 1.5 eV of the Fermi level it is lowest (0.18) at the lower end of that range."]}, "run_times": {"this_property": ["Our DFT code, r²SCAN+rVV10 single point with density of states, 4 runs (6 atoms, 2,601-point k-mesh for the density of states, spin-polarised): from 75 s (405 k-points) to 2.3 min (1,372 k-points) on 16 vCPUs (AMD EPYC), summing to 6.8 min.", "Of these, the runs added for the analysis of the shells (methods run: r²SCAN+rVV10) used 51 vCPU-minutes.", "Of these, the runs added for the analysis of the Fermi level (methods run: r²SCAN+rVV10) used 57 vCPU-minutes.", "A calculation may also rest on runs that weren't added for it."]}}